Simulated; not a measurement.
{"formula": "LiCaYBr6", "space_group": "P-31c", "property": "point defect", "of": {"defect": "interstitial Br"}, "method": {"name": "HSE06 supercell at one k-point, with the atoms held where r²SCAN+rVV10 left them after a search in PBEsol, and corrected for its size", "program": "VASP 6.6.1, with our DFT code for the band gap and the permittivities, and pydefect 0.10.1 for the correction", "known_error": "This sort of defect wasn't checked systematically, but donors' levels deeper than 0.1 eV were 0.3 eV from measured ones on average, and anion vacancies' 0.5 eV; it binds localised holes less deeply than our study in r²SCAN, by up to 2 eV in the widest gaps."}, "notes": ["Charges from +1 to −1 were calculated, in a supercell of 54 atoms whose images lie 12.0 Å apart. There, at one mean-value k-point, away from Γ, VASP relaxed nine defect structures with PBEsol, and then, with r²SCAN+rVV10, the best at each charge that the defect held. A relaxation stops, often at its first step in the second functional, once it is predicted to gain under 4 meV more in the first or 8 meV in the second, and that gain is counted. One that runs out of steps may have up to 50 meV left. The size correction (after Kumagai and Oba) uses a static permittivity of 8.3 to 8.7 by axis.", "Only its likeliest places were calculated, so a lower one may have been missed. Only the nearest neighbours are listed, so longer bonds may be left out.", "The remaining notes are on the crystal's structure and ground state.", "The gap of a halide in r²SCAN+rVV10 is typically 25 to 35% too narrow, by our tests."], "caution": "Some of these results are doubtful; see the notes after them.", "values": {"host_band_gap_eV": 5.22, "stable_charges": [1, -1], "further_charges_may_be_stable": true, "transition_levels": [{"charges": "+1/-1", "above_valence_band_eV": 1.6, "below_conduction_band_eV": 3.62}]}, "structure": {"cell": {"a": 6.932, "c": 12.756}, "sites": [["Li", "2c", "1/3", "2/3", 0.25], ["Ca", "2b", 0, 0, 0], ["Y", "2d", "2/3", "1/3", 0.25], ["Br", "12i", 0.0074, 0.3499, 0.127]], "relaxed_in": "r²SCAN+rVV10", "starting_structure": "a calculated one from the Alexandria database"}, "ground_state": {"method": "r²SCAN+rVV10", "program": "our DFT code", "energy_above_hull_meV_per_atom": 9, "magnetic_order": "none"}, "notes_on_the_results": {"notes": ["VASP then ran HSE06 on three of the defect's structures and on the perfect cell, with the atoms held. Those are the states that were stable in r²SCAN or might become so, and the hybrid hasn't tested any other charge. The valence-band top is the perfect cell's highest level, moved by r²SCAN's step from its k-point to the true top, and the gap of 5.2 eV is HSE06's by our DFT code.", "As the Fermi level rises through the gap, the defect's charge goes from +1 to −1. (+1/−1) lies 1.60 eV above the valence-band top and 3.62 eV below the conduction-band bottom. It takes more than one electron at once, but there the charge 0 lies 0.08 eV higher, so near that a negative U isn't shown.", "Counting from the valence-band top, the study from r²SCAN+rVV10's energies, in the same gap, has (+1/0) unsettled at 0.99 eV; (0/−1) at 2.06 eV. That study's energy at a charge of 0 isn't plain r²SCAN's, whose self-interaction tends to spread a carrier. The trapped hole's energy is taken from its orbital, as calculated in the same structure without that carrier.", "At a charge of −1, it has 1 Y at 2.92 Å, 1 Li at 2.93 Å, 2 Ca at 2.98 to 3.11 Å and 4 Br at 3.22 to 3.53 Å, and one Br atom has moved 1.3 Å away from it. At a charge of +1, it has 2 Br at 2.48 to 2.72 Å and 1 Li at 2.63 Å, and one Br atom has moved 1.1 Å away from it.", "With self-interaction taken out, the study in r²SCAN traps a hole 2.06 eV from the valence-band top, at a charge of 0. Methods can differ by half an eV or more on such a carrier, even on one structure.", "HSE06 often makes so wide a gap too narrow, by a few tenths of an eV or, in the widest, by over 2 eV, so levels may lie further from one edge or both than is given, and one just inside the true gap may be missed."]}, "run_times": {"this_property": ["Our DFT code, r²SCAN single point, 2 runs (18 atoms): 13 s (32 k-points) and 17 s (75 k-points) on 4 vCPUs (Intel Xeon).", "Our DFT code, r²SCAN single point with band energies (18 atoms, 32 k-points, bands at 25 k-points): 7 s on 16 vCPUs (Intel Xeon).", "Our DFT code, r²SCAN single point with band energies, 2 runs (18 atoms): 18 s (48 k-points, bands at 4 k-points) and 19 s (32 k-points, bands at 9 k-points) on 4 vCPUs (Intel Xeon).", "Our DFT code, HSE06 single point (18 atoms, 12 k-points): 29 s on 16 vCPUs (Intel Xeon).", "Our DFT code, r²SCAN DFPT Γ-point phonons, permittivity and Born charges with their ground state (18 atoms, 32 k-points, further k-points of its own for the field's response): 39 s on 16 vCPUs (Intel Xeon).", "pydefect, finite-size charge corrections, 18 runs: 2 to 4 s each on 4 vCPUs, summing to 44 s.", "Its runs, timed or not, include those on the perfect crystal, and the semilocal search for the defect's structures."]}}